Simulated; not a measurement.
{"material": "amorphous SiO₂/largely crystalline HfO₂ with an oxide layer of 50% U and 50% Zr", "family": "dipole layers between amorphous silica and largely crystalline hafnia", "design": {"dopant": "U", "codopant": "Zr", "share": 50}, "added_cations_1e14_per_cm2": {"U": 3.63, "Zr": 3.63}, "method": "Learned potentials made this structure. NEP89 quenched the two films, and PET-MAD relaxed them, and then, with every mass set to 25 u, melted the middle of the stack at 5000 K, held it at 3200 K for 4.5 ps, cooled it to 1400 K in 9 ps and then to 100 K, and relaxed it. r²SCAN at 500 eV (PAW, Γ point, dipole correction) then relaxed it for up to 12 steps, towards 0.12 eV/Å. Atoms tagged 0 stayed where the potentials put them, and those tagged 2 moved as one body. The undoped stacks' and crystalline oxides' values were calculated beforehand in the DFT code, with the same PAW files. A threshold shift is the vacuum step of a blank, which is the same stack with a layer of HfO₂, less this stack's.", "check_against_measurements": "This method missed its check: for six elements, differences between mean shifts were 0.32 V off, where 0.25 was allowed and predicting no change gives 0.44. That supports a large change's direction, and not its size. The other quantities are unchecked. No measured shift was compared for U. No measured shift was compared for Zr.", "limits": "There is no silicon channel, gate metal or fixed charge, and the layer was put at the interface by hand. The potentials have no explicit long-range electrostatics. PET-MAD's energies favour large dipoles more than r²SCAN's do, so it probably exaggerates differences between layers. The slab's free faces can set its gap. The melt's height is fixed by an assumed volume for each oxide, which the added thickness mostly repeats.", "note": "This is one small glass. Its step scatters from glass to glass by 0.6 to 1.2 V, depending on the layer, so only the mean of many is a prediction. A state's shares are as the DFT code divides it among the atoms, and another division would give other shares.", "zero_of_the_shifts": "The blank only adds HfO₂ to HfO₂, which should shift nothing, yet its vacuum step lies 0.26 ± 0.05 V from that of the stack with no layer, for an unknown cause. So the zero of these shifts is unsure by about that much, and those from the blank were mostly more negative than the measured ones. This layer's mean shift is negative from the blank and positive from the stack with no layer, so the calculation doesn't show which way it moves a threshold.", "threshold_shift_of_all_cells_V": {"mean": -0.184, "standard_error": 0.067, "cells": 123, "mean_from_the_stack_with_no_layer": 0.084}, "r2SCAN": {"vacuum_step_hafnia_less_silica_eV": -0.934, "slab_gap_eV": 1.218, "highest_filled_state_shares": {"O": 0.93, "Si": 0.0, "Hf": 0.06, "Zr": 0.0, "U": 0.0}, "lowest_empty_state_shares": {"O": 0.1, "Si": 0.0, "Hf": 0.0, "Zr": 0.0, "U": 0.9}, "threshold_shift_V": 0.05, "largest_force_left_eV_per_angstrom": 0.737, "dopants": {"U": {"effective_coordination_number": 3.79, "oxygen_bond_angstrom": 1.966, "share_of_its_oxygens_on_Si": 0.06, "share_of_its_oxygens_on_Hf": 0.5}, "Zr": {"effective_coordination_number": 5.53, "oxygen_bond_angstrom": 2.092, "share_of_its_oxygens_on_Si": 0.19, "share_of_its_oxygens_on_Hf": 0.67}}, "Si_O_Si_bridges": 45, "oxygens_on_one_Si": 6, "O_O_bonds": 0}, "structure_from_the_learned_potentials": {"cell_angstrom": [10.5, 10.5, 30.0], "elements": "O Si O O O O Si O O O Si O O Si O O Si Si Si O O Si O O O Si Si O Si O O O Si O O Si Si O O Si O Si O Si O O O O Si Si O O Si O O Si O O Si O O O O O O O Si O O O Si O O O Hf O O O O O Hf O O Hf O O Hf O O O Hf O O O Hf O O O Hf O Hf O O O O O O O O O O O Hf O O Hf Hf Hf O O Hf O O Hf Hf Hf Hf Hf Hf Hf O O O Hf Hf Hf O O O O O O Hf O Zr U U O O O O O O O Zr Zr O U O O O O O O O U Zr O O O O O", "tags": "0100100010110011011101001011001101001001100010000001001000010111011011111122122211121122122121122121112221121222221121222221212221111111211112121111111111111111111111111111", "positions_angstrom": [[7.891, 5.193, 6.474], [9.359, 1.903, 10.712], [6.822, 0.282, 8.204], [1.609, 0.13, 8.154], [1.833, 1.765, 10.417], [0.536, 1.276, 6.033], [8.693, 3.921, 7.138], [8.406, 7.182, 8.175], [3.918, 8.73, 12.205], [0.491, 7.145, 8.067], [9.003, 4.668, 10.217], [7.883, 1.805, 10.01], [2.058, 3.404, 5.524], [9.74, 7.282, 9.114], [9.865, 6.023, 10.164], [7.09, 9.072, 10.085], [4.563, 2.6, 8.412], [2.789, 7.678, 11.715], [3.71, 4.942, 11.654], [7.462, 4.745, 10.685], [5.439, 8.671, 7.907], [0.691, 8.051, 13.757], [3.94, 5.146, 5.385], [1.858, 6.798, 5.794], [3.401, 5.07, 10.048], [4.308, 0.776, 6.084], [6.375, 5.895, 10.927], [1.378, 8.179, 12.278], [6.03, 9.64, 9.057], [7.02, 7.79, 6.001], [5.827, 10.319, 12.671], [3.605, 0.887, 12.023], [7.302, 1.797, 8.47], [9.494, 8.444, 10.227], [4.41, 7.724, 5.639], [0.564, 7.515, 6.471], [8.113, 8.456, 11.141], [9.622, 7.086, 5.843], [4.414, 2.258, 5.335], [3.189, 2.167, 11.162], [9.564, 1.251, 12.177], [1.221, 1.483, 8.956], [6.127, 2.892, 8.51], [3.434, 6.524, 6.121], [5.299, 5.193, 11.925], [3.928, 3.719, 7.458], [5.436, 10.142, 5.726], [4.317, 1.161, 7.675], [8.194, 6.815, 6.595], [3.628, 3.622, 5.869], [8.135, 2.38, 7.186], [2.996, 6.201, 12.387], [0.884, 2.815, 6.453], [3.536, 6.479, 7.731], [10.18, 1.32, 9.415], [1.424, 10.497, 6.532], [8.848, 4.271, 8.699], [2.868, 0.084, 5.796], [5.616, 8.594, 6.29], [9.744, 3.477, 10.993], [0.703, 9.109, 6.214], [7.358, 7.043, 11.539], [3.153, 3.493, 12.108], [4.848, 10.127, 10.084], [10.112, 3.799, 6.365], [4.182, 2.501, 9.951], [3.873, 6.44, 9.302], [1.507, 2.741, 7.969], [5.486, 6.504, 9.677], [0.226, 9.568, 14.136], [4.576, 10.134, 11.7], [3.003, 7.585, 10.094], [1.181, 6.302, 18.757], [8.379, 6.352, 18.993], [10.113, 0.622, 23.135], [8.366, 10.006, 22.849], [6.754, 6.099, 21.056], [6.614, 9.684, 24.66], [8.364, 7.282, 22.656], [8.361, 2.033, 22.649], [3.206, 5.288, 18.858], [6.658, 3.374, 20.816], [10.165, 6.106, 20.989], [4.862, 8.536, 24.238], [10.118, 0.854, 20.92], [4.469, 3.924, 19.804], [1.362, 8.538, 24.241], [1.362, 4.76, 22.851], [3.084, 1.328, 20.916], [4.862, 10.007, 22.846], [8.362, 3.284, 24.235], [9.984, 3.398, 20.612], [8.363, 4.757, 22.849], [6.227, 7.388, 14.076], [8.241, 7.697, 20.627], [3.114, 1.991, 24.605], [3.117, 7.242, 24.613], [3.278, 6.696, 17.178], [6.613, 5.871, 23.14], [5.562, 4.38, 17.579], [8.704, 2.51, 17.13], [1.53, 8.941, 18.904], [4.86, 4.759, 22.85], [6.609, 7.243, 24.608], [6.612, 1.992, 24.603], [2.947, 6.091, 20.798], [10.261, 1.841, 15.856], [4.859, 7.284, 22.653], [4.754, 1.381, 18.579], [4.86, 2.033, 22.649], [10.109, 1.99, 24.608], [1.362, 10.008, 22.848], [3.112, 0.622, 23.134], [1.359, 7.286, 22.659], [2.89, 1.362, 16.674], [8.284, 2.158, 20.463], [8.364, 8.536, 24.24], [10.03, 4.949, 19.298], [3.111, 9.684, 24.661], [1.359, 2.035, 22.651], [4.861, 3.284, 24.235], [10.114, 9.682, 24.664], [10.11, 7.24, 24.617], [1.454, 7.616, 20.559], [10.112, 5.874, 23.143], [1.222, 2.171, 20.559], [1.361, 3.286, 24.237], [6.614, 0.62, 23.133], [3.111, 5.874, 23.142], [10.185, 10.0, 19.104], [10.168, 9.056, 17.25], [1.167, 1.164, 18.728], [8.321, 9.02, 18.975], [6.417, 4.881, 19.514], [4.984, 2.079, 20.52], [4.804, 7.814, 20.598], [6.612, 4.432, 24.663], [5.371, 9.011, 15.83], [9.864, 6.588, 16.583], [1.656, 3.723, 19.287], [2.944, 3.981, 17.079], [10.112, 4.431, 24.665], [6.863, 9.417, 14.034], [3.11, 4.432, 24.665], [8.476, 7.805, 17.394], [4.945, 3.228, 16.244], [4.84, 7.149, 15.722], [3.075, 8.682, 21.035], [10.137, 8.677, 20.663], [6.544, 8.65, 20.883], [4.521, 9.102, 18.833], [4.517, 2.366, 14.748], [4.679, 5.35, 15.2], [2.657, 9.223, 16.597], [1.26, 7.666, 17.008], [1.423, 2.701, 17.324], [4.992, 6.394, 19.133], [3.474, 10.396, 17.91], [6.939, 6.644, 16.49], [6.934, 2.572, 16.309], [8.351, 8.302, 15.231], [10.242, 3.862, 17.465], [9.968, 6.967, 13.555], [8.266, 9.154, 12.576], [7.952, 0.401, 14.789], [8.307, 6.432, 14.676], [9.72, 0.715, 14.116], [8.117, 3.727, 18.826], [8.826, 1.2, 18.619], [1.606, 7.488, 14.97], [6.655, 0.926, 20.953], [8.22, 4.64, 14.451]]}, "structure_after_r2SCAN": {"cell_angstrom": [10.5, 10.5, 30.0], "elements": "O Si O O O O Si O O O Si O O Si O O Si Si Si O O Si O O O Si Si O Si O O O Si O O Si Si O O Si O Si O Si O O O O Si Si O O Si O O Si O O Si O O O O O O O Si O O O Si O O O Hf O O O O O Hf O O Hf O O Hf O O O Hf O O O Hf O O O Hf O Hf O O O O O O O O O O O Hf O O Hf Hf Hf O O Hf O O Hf Hf Hf Hf Hf Hf Hf O O O Hf Hf Hf O O O O O O Hf O Zr U U O O O O O O O Zr Zr O U O O O O O O O U Zr O O O O O", "tags": "0100100010110011011101001011001101001001100010000001001000010111011011111122122211121122122121122121112221121222221121222221212221111111211112121111111111111111111111111111", "positions_angstrom": [[7.891, 5.193, 6.474], [9.382, 1.885, 10.628], [6.822, 0.282, 8.204], [1.609, 0.13, 8.154], [1.782, 1.806, 10.422], [0.536, 1.276, 6.033], [8.693, 3.921, 7.138], [8.406, 7.182, 8.175], [3.762, 8.896, 12.209], [0.491, 7.145, 8.067], [9.102, 4.651, 10.204], [7.882, 1.821, 10.003], [2.058, 3.404, 5.524], [9.74, 7.282, 9.114], [9.939, 6.013, 10.135], [7.055, 8.995, 10.069], [4.563, 2.6, 8.412], [2.872, 7.71, 11.598], [3.771, 4.971, 11.627], [7.593, 4.764, 10.733], [5.439, 8.671, 7.907], [0.6, 7.661, 13.35], [3.94, 5.146, 5.385], [1.858, 6.798, 5.794], [3.427, 5.117, 10.034], [4.308, 0.776, 6.084], [6.44, 5.845, 10.888], [1.324, 7.913, 11.908], [6.03, 9.64, 9.057], [7.02, 7.79, 6.001], [5.798, 10.384, 12.647], [3.56, 0.958, 11.979], [7.302, 1.797, 8.47], [9.468, 8.428, 10.24], [4.41, 7.724, 5.639], [0.564, 7.515, 6.471], [8.093, 8.467, 11.151], [9.622, 7.086, 5.843], [4.414, 2.258, 5.335], [3.143, 2.241, 11.144], [9.626, 1.12, 12.007], [1.221, 1.483, 8.956], [6.127, 2.892, 8.51], [3.434, 6.524, 6.121], [5.382, 5.069, 11.839], [3.928, 3.719, 7.458], [5.436, 10.142, 5.726], [4.317, 1.161, 7.675], [8.194, 6.815, 6.595], [3.628, 3.622, 5.869], [8.135, 2.38, 7.186], [3.233, 6.309, 12.356], [0.884, 2.815, 6.453], [3.536, 6.479, 7.731], [10.159, 1.315, 9.312], [1.424, 10.497, 6.532], [8.848, 4.271, 8.699], [2.868, 0.084, 5.796], [5.616, 8.594, 6.29], [9.831, 3.432, 10.946], [0.703, 9.109, 6.214], [7.333, 7.042, 11.611], [3.102, 3.574, 12.079], [4.866, 10.171, 10.08], [10.112, 3.799, 6.365], [4.142, 2.548, 9.939], [3.979, 6.432, 9.258], [1.507, 2.741, 7.969], [5.605, 6.407, 9.594], [0.269, 9.153, 13.897], [4.542, 10.218, 11.683], [3.236, 7.659, 10.019], [1.027, 5.774, 18.097], [8.32, 5.863, 18.4], [10.046, 0.071, 22.55], [8.299, 9.454, 22.263], [6.757, 5.545, 20.473], [6.547, 9.132, 24.074], [8.298, 6.731, 22.071], [8.294, 1.481, 22.063], [3.137, 4.706, 18.325], [6.559, 2.834, 20.258], [10.106, 5.564, 20.395], [4.796, 7.985, 23.652], [10.057, 0.316, 20.335], [4.393, 3.337, 19.181], [1.295, 7.987, 23.655], [1.295, 4.208, 22.265], [3.019, 0.783, 20.311], [4.796, 9.455, 22.26], [8.295, 2.732, 23.649], [9.909, 2.848, 20.027], [8.297, 4.206, 22.263], [5.823, 7.439, 13.798], [8.159, 7.181, 20.081], [3.047, 1.44, 24.019], [3.051, 6.691, 24.028], [3.233, 6.181, 16.668], [6.546, 5.32, 22.554], [5.392, 4.112, 17.032], [8.609, 1.952, 16.504], [1.452, 8.408, 18.288], [4.794, 4.207, 22.264], [6.543, 6.692, 24.022], [6.545, 1.44, 24.017], [2.799, 5.522, 20.214], [10.329, 1.371, 15.333], [4.792, 6.732, 22.068], [4.765, 0.765, 18.025], [4.794, 1.481, 22.063], [10.042, 1.438, 24.022], [1.295, 9.456, 22.262], [3.046, 0.071, 22.548], [1.293, 6.734, 22.073], [2.873, 0.821, 16.09], [8.203, 1.637, 19.879], [8.297, 7.984, 23.654], [9.927, 4.398, 18.72], [3.045, 9.133, 24.075], [1.292, 1.483, 22.065], [4.794, 2.732, 23.649], [10.048, 9.131, 24.078], [10.043, 6.689, 24.031], [1.356, 7.076, 19.972], [10.045, 5.322, 22.557], [1.162, 1.64, 19.968], [1.294, 2.734, 23.651], [6.548, 0.069, 22.547], [3.045, 5.322, 22.556], [10.11, 9.501, 18.574], [10.034, 8.522, 16.72], [1.088, 0.646, 18.138], [8.22, 8.576, 18.481], [6.332, 4.338, 18.967], [4.922, 1.511, 19.952], [4.7, 7.329, 20.049], [6.545, 3.88, 24.077], [5.203, 9.049, 15.644], [9.521, 6.155, 15.824], [1.579, 3.209, 18.716], [2.838, 3.492, 16.481], [10.045, 3.879, 24.079], [6.616, 9.427, 14.117], [3.044, 3.88, 24.079], [8.274, 7.357, 16.919], [4.891, 3.032, 15.612], [4.575, 6.93, 15.344], [2.961, 8.167, 20.451], [10.075, 8.146, 20.1], [6.458, 8.12, 20.327], [4.413, 8.487, 18.201], [4.537, 2.11, 14.147], [4.62, 5.119, 14.644], [2.698, 8.569, 15.95], [1.071, 7.18, 16.483], [1.33, 2.163, 16.721], [4.883, 5.862, 18.685], [3.498, 9.862, 17.266], [6.633, 6.403, 16.022], [6.884, 2.482, 15.729], [8.115, 8.092, 14.839], [10.138, 3.314, 16.905], [9.757, 6.786, 13.035], [8.234, 9.273, 12.534], [7.931, 0.254, 14.894], [8.048, 6.266, 14.111], [9.611, 0.187, 13.774], [8.006, 3.202, 18.261], [8.756, 0.695, 18.04], [1.453, 6.885, 14.478], [6.599, 0.381, 20.368], [7.886, 4.523, 13.714]]}, "run_times": ["melt and quench of 2 cells with the learned potential PET-MAD, 64 runs (172 atoms): 4,223 to 6,069 s each on 4 vCPUs (AMD EPYC).", "r²SCAN relaxation, 127 runs (172 atoms): 439 to 5,403 s each on 16 vCPUs (AMD EPYC, Intel Xeon).", "HSE06 single point, 4 runs (172 atoms): 706 to 1,193 s each on 16 vCPUs (AMD EPYC, Intel Xeon)."]}